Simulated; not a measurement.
{"formula": "Cs2LiInP2", "space_group": "Ibam", "property": "spin–orbit splittings at the band edges", "method": {"name": "r²SCAN with spin–orbit coupling", "program": "dft", "known_error": "In our tests on 11 semiconductors with no atom heavier than tellurium, r²SCAN's split-off energies were typically 5% under the measured ones (in Carrier and Wei, arXiv:cond-mat/0403409), while its gaps are usually too narrow, and its spin splittings have had only one test against measurement (Sakano et al., arXiv:1205.3005)."}, "notes": ["The bands, and so the gap, were made self-consistent with spin–orbit coupling, with no atom moved.", "The crystal has an inversion, which with time reversal keeps every level twofold, so no band's spins are split.", "Coordinates of k are in the reciprocal axes of the conventional cell.", "The remaining notes are on the crystal's structure and ground state.", "The gap in r²SCAN+rVV10 is typically 20 to 30% too narrow, by our tests."], "caution": "The crystal's structure or ground state is in some doubt; see the notes after the results.", "structure": {"cell": {"a": 6.434, "b": 16.473, "c": 6.501}, "sites": [["Cs", "8j", 0.2307, 0.1764, 0], ["Li", "4a", 0, 0, 0.25], ["In", "4b", 0.5, 0, 0.25], ["P", "8j", 0.2355, 0.4152, 0]], "relaxed_in": "r²SCAN+rVV10", "starting_structure": "a calculated one, made by putting other elements into a structure from the Materials Project or the Crystallography Open Database and relaxing it with the learned potential PET-OMat"}, "values": {"r²SCAN_gap_without_the_coupling_eV": 1.51, "r²SCAN_gap_with_the_coupling_eV": 1.5, "valence_top_at": "zone-boundary point k = (0, 1, 0)", "conduction_bottom_at": "Γ", "valence_spin_splitting_meV": 0, "valence_spin_splitting_coefficient_α_eV_Å": 0, "conduction_spin_splitting_meV": 0, "conduction_spin_splitting_coefficient_α_eV_Å": 0}, "ground_state": {"method": "r²SCAN+rVV10", "program": "dft", "energy_above_hull_meV_per_atom": 0, "magnetic_order": "none"}, "notes_on_the_results": {"notes": ["Without the coupling, neither edge is a threefold level that lies clear of the other bands, so no split-off energy is given.", "The remaining notes are on the crystal's structure and ground state.", "The crystal's strongest bonds, judged by their lengths, formed layers before its relaxation, and now form a three-dimensional network."]}, "run_times": {"this_property": ["r²SCAN single point, 2 runs (12 atoms): 8 s (32 k-points) and 14 s (120 k-points) on 4 vCPUs (AMD EPYC).", "r²SCAN single point with band energies (12 atoms, 32 k-points, bands at 60 k-points): 10 s on 16 vCPUs (AMD EPYC).", "r²SCAN single point with band energies (12 atoms, 32 k-points, bands at 16 k-points): 11 s on 4 vCPUs (AMD EPYC).", "r²SCAN+SOC single point with band energies (12 atoms, 32 k-points, with a search for the band edges over many further k-points): 23 s on 16 vCPUs (AMD EPYC).", "Together these used 11 vCPU-minutes."]}}